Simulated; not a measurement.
{"formula": "Th3Bi4", "space_group": "I-43d", "property": "band gap", "method": {"name": "HSE06, without phonons or spin–orbit coupling, but for the values that name the coupling", "program": "dft"}, "notes": ["HSE06's band edges were sought on its k-mesh, at points where the ground state's bands lie at or near their edges, and where its own levels pointed to a narrower gap. So a place that symmetry doesn't fix is usually taken from those bands, and is only rough.", "The change that spin–orbit coupling makes to the gap is from HSE06 made self-consistent with it.", "In our tests on 16 gaps under 4 eV, HSE06 with the coupling was 0.2 eV narrower than measured on average, and it can be 1 eV narrower in an ionic crystal.", "Coordinates of k are in the reciprocal axes of the conventional cell."], "caution": "Some of these results are doubtful; see the notes after them.", "structure": {"cell": {"a": 9.616}, "sites": [["Th", "12a", 0.375, 0, 0.25], ["Bi", "16c", 0.0791, 0.0791, 0.0791]], "relaxed_in": "r²SCAN+rVV10", "starting_structure": "a calculated one from the Materials Project"}, "values": {"band_gap_eV": 0.26, "gap_type": "indirect", "valence_top_at": "near k = (0.4, 0, 0)", "conduction_bottom_at": "Γ", "least_direct_gap_eV": 0.56, "least_direct_gap_at": "Γ", "band_gap_with_spin_orbit_eV": 0.0}, "ground_state": {"method": "r²SCAN+rVV10", "program": "dft", "energy_above_hull_meV_per_atom": 0, "band_gap_eV": 0.29, "band_gap_with_spin_orbit_eV": 0.0, "magnetic_order": "none"}, "notes_on_the_results": {"notes": ["At their nearest, the two edges' k-points lie 0.26 Å⁻¹ apart.", "With the coupling, any gap is under 0.05 eV.", "The remaining notes are on the crystal's structure and ground state.", "Spin–orbit coupling takes the ground state's density of states at the Fermi level from 0.00 to 0.03 per eV per atom."], "on_the_method": {"known_error": "In our tests on 27 semiconductors to which it gave under 1 eV, HSE06 missed the measured gap by 0.2 eV on average."}}, "run_times": {"this_property": ["HSE06 single point with band energies, 6 runs (14 atoms): from 28 s (2×2×2 k-mesh, bands at 1 k-point) to 76 s (32 k-points, bands at 1 k-point) on 16 vCPUs (AMD EPYC), summing to 4.9 min.", "HSE06+SOC single point with band energies (14 atoms, 3×3×3 k-mesh, bands at 1 k-point): 8.2 min on 16 vCPUs (AMD EPYC).", "Together these used 3.5 vCPU-hours."]}}